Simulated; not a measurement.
{"material": "TiGe₂ on Ga₂AsP(001)", "family": "semiconductors under one contact", "design": {"semiconductor": "Ga2AsP", "face": "(001)", "contact": "TiGe2"}, "name": "TiGe₂ on Ga₂AsP(001)", "semiconductor": "Ga2AsP", "semiconductor_face": "(001)", "contact": "TiGe2", "contact_structure": "C54", "contact_space_group": "Fddd", "spin": "none, so any magnetic order is left out", "terminating_element": null, "segregated_element": null, "method": "Periodic cells of alternating semiconductor and contact, each with two interfaces and its own orientation of the contact, which takes the strain. The learned potential PET-MAD chose each cell's endings and arrangement. Our DFT code then relaxed all but the semiconductor's middle in r²SCAN (PAW, 480 eV). A barrier joins r²SCAN's Fermi level to the bulk's HSE06 band edges through the electrostatic potential in that middle, with spin–orbit coupling in the valence edge. It and the interface energy are means of the cell's two interfaces. The interface energy is against the bulk semiconductor and the strained contact, whose strain energy is the learned potential's, at the chemical potentials given, which are in the middle of any range that is left free, and against the pure element for any added atoms. That with no reservoir has each cell at the potentials that favour it least, of those that the two crystals allow with the difference between the two mixed elements held as given. A relaxation has settled once its forces are under 0.12 eV/Å and the next step promises under 0.03 eV, or once they are under 0.35 eV/Å and two steps have gained under 0.03 eV.", "check_against_measurements": {"summary": "The calculated electron barriers were compared with 84 published values, for cleanly laid metals and a few silicides on 16 semiconductors, and their difference between two semiconductors under one contact was 0.42 eV off (root mean square), or 0.38 eV without two partly finished cases. Diamond, SiC, GaN and ZnO were then set aside, as their barriers had been 0.6 to 1.2 eV off in separate checks of changing the contact, and on the other eleven it was 0.30 eV off, against 0.58 eV for predicting none, with barriers that were 0.16 eV too low on average, and nearly 0.4 eV on ZnS, ZnTe and CdTe. The difference between two contacts on one III–V crystal was worse than predicting none, and so was that between two nitrides or other such compounds on Si or Ge. On Ge, counting a later comparison, six of the seven contacts that were calculated under 0.35 eV measure 0.49 to 0.60. The ordered alloys, InAs, GaSb, AlSb, AlP, BP, BAs, BeTe, CdSe, the polar faces of CdS, compound contacts on any of these but Si and Ge, hole barriers, interface energies and the effect of changing the face are unchecked.", "properties": {"electron barrier": {"bar": "missed, with an error in a change of 0.42 eV, against a bar of 0.40 and 1.50 for predicting no change, once two partly finished cases are counted", "least_change_taken_as_resolved": "0.45 eV"}}, "failed": {"a barrier's change between two contacts on one III–V crystal": "an error in a change of 0.22 eV, against a bar of 0.40 and 0.17 for predicting no change", "a barrier's change between two nitrides or other such compounds on Si or Ge": "an error in a change of 0.36 eV, against a bar of 0.40 and 0.26 for predicting no change"}}, "notes": ["arsenic's chemical potential is against its layers as r²SCAN relaxed them, which lie much further apart than in grey arsenic", "every interface is clean and at 0 K; the search lets the outer 3 to 4 Å of each crystal mix, which for a reactive metal can take up most or all of the contact, as that may be only 11 Å thick", "the search is short and can miss the lowest arrangement, and the barriers have no image lowering or band bending", "the k-mesh is shifted to leave out the zone's centre, so states at a band's very edge aren't sampled; a negative barrier means that the Fermi level lies in the band, and its size is rough", "VASP supplied the band edges' small steps from the k-mesh to the true extrema, and the spin–orbit shift", "the two mixed elements' chemical potentials differ as the energies of formation of GaAs and GaP do, or as nearly as the contact allows", "Ga₂AsP is an ordered crystal, which stands for the alloy with equal parts"], "caution": "Some of these results are doubtful; see the notes after them.", "electron_barrier_eV": 0.83, "hole_barrier_eV": 0.98, "hse06_band_gap_eV": 1.81, "interface_energy_J_per_m2": 0.91, "interface_energy_with_no_reservoir_J_per_m2": 1.53, "values_are": "means over the cells", "cells_without_a_result": 0, "barrier_standard_error_eV": 0.1, "barrier_standard_error_is": "from the 0.14 eV by which such a contact's cells usually scatter", "chemical_potentials_against_the_elements_eV": {"Ga": -0.44, "As": -0.44, "P": -0.59, "Ti": -0.6, "Ge": -0.3}, "cells": [{"contact_face": "(111)", "contact_strains_percent": [-0.9, -4.1], "area_angstrom2": 92.7, "formula": "As30Ga55Ge48P30Ti35", "electron_barrier_eV": 0.88, "hole_barrier_eV": 0.93, "interface_energy_J_per_m2": 0.63, "k_mesh": [4, 2, 1], "largest_force_eV_per_angstrom": 0.108, "relaxation_settled": true, "thickest_mixed_layer_angstrom": 1.0, "contact_atoms": 83, "contact_atoms_over_3.6_angstrom_from_the_semiconductors": 48, "structure_from_the_learned_potential": {"lattice_angstrom": [[7.861, 0.0, 0.0], [0.0, 11.792, 0.0], [1.707, 4.099, 40.416]], "species": ["Ge", "Ge", "Ge", "Ge", "Ge", "Ge", "Ge", "Ge", "Ge", "Ge", "Ge", "Ti", "Ti", "Ge", "Ti", "Ti", "Ti", "Ti", "Ti", "Ti", "P", "P", "P", "P", "P", "Ti", "Ga", "P", "Ga", "Ga", "Ga", "Ga", "Ga", "Ga", "As", "As", "As", "As", "As", "As", "Ga", "Ga", "Ga", "Ga", "Ga", "Ga", "P", "P", "P", "P", "P", "P", "Ga", "Ga", "Ga", "Ga", "Ga", "Ga", "As", "As", "As", "As", "As", "As", "Ga", "Ga", "Ga", "Ga", "Ga", "Ga", "P", "P", "P", "P", "P", "P", "Ga", "Ga", "Ga", "Ga", "Ga", "Ga", "As", "As", "As", "As", "As", "As", "Ga", "Ga", "Ga", "Ga", "Ga", "Ga", "P", "P", "P", "P", "P", "P", "Ga", "Ga", "Ga", "Ga", "Ga", "Ga", "As", "As", "As", "As", "As", "As", "Ga", "Ga", "Ga", "Ga", "Ga", "Ga", "P", "P", "P", "P", "P", "P", "Ga", "Ga", "Ga", "Ga", "Ga", "Ga", "As", "As", "Ti", "Ti", "As", "As", "As", "As", "Ti", "Ti", "Ti", "Ti", "Ti", "Ti", "Ti", "Ti", "Ge", "Ge", "Ge", "Ge", "Ge", "Ge", "Ge", "Ge", "Ge", "Ge", "Ge", "Ge", "Ge", "Ge", "Ge", "Ge", "Ti", "Ti", "Ti", "Ti", "Ti", "Ti", "Ti", "Ti", "Ge", "Ge", "Ge", "Ge", "Ge", "Ge", "Ge", "Ge", "Ge", "Ge", "Ge", "Ge", "Ge", "Ge", "Ge", "Ge", "Ti", "Ti", "Ti", "Ti", "Ti", "Ti", "Ti", "Ti", "Ge", "Ge", "Ge", "Ge"], "cartesian_positions_angstrom": [[1.324, 9.412, -16.492], [5.343, 0.604, -16.482], [1.389, 3.556, -16.421], [5.309, 6.498, -16.387], [3.74, 10.401, -16.176], [7.758, 1.475, -16.078], [7.674, 7.301, -15.942], [3.8, 4.37, -15.857], [3.06, 1.724, -15.111], [3.017, 7.525, -15.024], [6.981, 4.605, -14.908], [5.309, 8.592, -14.849], [1.496, 11.374, -14.844], [6.955, 10.473, -14.816], [1.494, 5.513, -14.8], [5.526, 2.498, -14.722], [0.633, 8.512, -13.893], [4.442, 11.491, -13.904], [0.719, 2.467, -13.875], [4.68, 5.656, -13.798], [2.924, 9.533, -13.587], [6.786, 0.621, -13.365], [6.083, 7.504, -12.787], [1.995, 0.539, -12.643], [1.9, 4.255, -12.564], [3.637, 2.36, -12.603], [2.207, 6.815, -12.56], [5.729, 3.8, -12.511], [4.152, 7.818, -11.381], [0.101, 0.062, -11.284], [0.098, 7.719, -11.281], [4.1, 11.773, -11.286], [7.745, 3.923, -11.165], [3.921, 4.189, -10.881], [7.846, 9.794, -9.932], [3.952, 9.79, -9.874], [7.819, 1.946, -9.748], [-0.016, 5.871, -9.713], [3.852, 1.954, -9.746], [4.015, 6.105, -9.547], [1.947, 9.815, -8.415], [5.905, 9.831, -8.388], [5.868, 1.958, -8.314], [1.897, 1.942, -8.282], [1.954, 5.903, -8.262], [5.961, 5.89, -8.171], [5.89, -0.016, -6.991], [5.901, 3.895, -6.932], [5.913, 7.905, -6.951], [1.961, 11.752, -6.99], [1.964, 3.92, -6.958], [1.951, 7.89, -6.974], [0.0, 0.0, -5.61], [0.0, 3.931, -5.61], [0.0, 7.862, -5.61], [3.93, 11.792, -5.61], [3.93, 3.931, -5.61], [3.93, 7.862, -5.61], [0.0, 1.965, -4.171], [0.0, 5.896, -4.171], [0.0, 9.827, -4.171], [3.93, 1.965, -4.171], [3.93, 5.896, -4.171], [3.93, 9.827, -4.171], [5.896, 1.965, -2.731], [5.896, 5.896, -2.731], [5.896, 9.827, -2.731], [1.965, 1.965, -2.731], [1.965, 5.896, -2.731], [1.965, 9.827, -2.731], [5.896, 0.0, -1.39], [5.896, 3.931, -1.39], [5.896, 7.862, -1.39], [1.965, 11.792, -1.39], [1.965, 3.931, -1.39], [1.965, 7.862, -1.39], [0.0, 0.0, -0.048], [0.0, 3.931, -0.048], [0.0, 7.862, -0.048], [3.93, 11.792, -0.048], [3.93, 3.931, -0.048], [3.93, 7.862, -0.048], [0.0, 1.965, 1.39], [0.0, 5.896, 1.39], [0.0, 9.827, 1.39], [3.93, 1.965, 1.39], [3.93, 5.896, 1.39], [3.93, 9.827, 1.39], [5.896, 1.965, 2.83], [5.896, 5.896, 2.83], [5.896, 9.827, 2.83], [1.965, 1.965, 2.83], [1.965, 5.896, 2.83], [1.965, 9.827, 2.83], [5.896, 0.0, 4.172], [5.896, 3.931, 4.172], [5.896, 7.862, 4.172], [1.965, 11.792, 4.172], [1.965, 3.931, 4.172], [1.965, 7.862, 4.172], [0.0, 0.0, 5.513], [0.0, 3.931, 5.513], [0.0, 7.862, 5.513], [3.93, 11.792, 5.513], [3.93, 3.931, 5.513], [3.93, 7.862, 5.513], [-0.019, 1.948, 6.965], [0.008, 5.906, 6.981], [-0.035, 9.826, 6.958], [3.889, 1.951, 6.928], [3.937, 5.919, 6.937], [4.005, 9.822, 6.986], [1.966, 9.831, 8.286], [5.838, 1.947, 8.342], [1.955, 1.97, 8.391], [2.004, 5.959, 8.393], [5.871, 5.939, 8.394], [5.946, 9.782, 8.54], [5.724, 3.91, 9.614], [1.945, 3.96, 9.698], [2.001, 11.722, 9.714], [2.135, 7.975, 9.715], [5.805, 0.059, 9.81], [6.102, 7.784, 9.887], [7.741, 3.985, 10.769], [0.031, 0.026, 10.915], [3.824, 3.836, 11.125], [4.023, 8.36, 11.112], [3.753, 11.198, 11.264], [0.503, 7.894, 11.383], [7.521, 2.199, 12.374], [3.703, 5.925, 12.434], [6.085, 7.392, 12.521], [5.728, 0.447, 12.58], [3.364, 1.696, 12.593], [7.209, 10.077, 12.597], [7.089, 5.091, 12.836], [2.488, 8.522, 13.484], [4.754, 9.641, 13.61], [4.987, 3.627, 13.74], [0.967, 0.599, 13.828], [1.072, 6.53, 13.853], [0.123, 3.609, 14.76], [4.065, 0.646, 14.824], [3.981, 6.634, 14.846], [0.196, 9.408, 14.873], [2.544, 4.466, 14.853], [6.455, 1.535, 14.962], [2.462, 10.529, 15.017], [6.381, 7.498, 15.058], [1.807, 1.855, 15.865], [5.727, 10.634, 15.856], [5.687, 4.767, 15.902], [1.766, 7.573, 16.134], [4.214, 2.665, 16.348], [0.216, 11.514, 16.372], [0.232, 5.551, 16.417], [4.159, 8.599, 16.452], [7.21, 2.623, 17.327], [3.305, 11.467, 17.38], [7.18, 8.546, 17.371], [3.271, 5.539, 17.283], [5.611, 0.694, 17.727], [1.666, 9.56, 17.745], [5.605, 6.583, 17.754], [1.665, 3.628, 17.753], [0.878, 6.618, 18.692], [4.818, 3.682, 18.649], [0.884, 0.727, 18.66], [4.823, 9.566, 18.698], [7.158, 4.646, 19.008], [3.224, 1.724, 18.971], [7.152, 10.57, 19.01], [3.236, 7.586, 19.012], [6.346, 1.746, 19.976], [2.414, 10.582, 19.988], [6.357, 7.642, 20.009], [2.411, 4.701, 19.983], [0.882, 2.64, 20.381], [4.814, 11.482, 20.388], [0.89, 8.532, 20.4], [4.809, 5.599, 20.382], [0.07, 11.529, 21.383], [4.017, 8.573, 21.372], [0.072, 5.658, 21.364], [4.002, 2.669, 21.318], [6.357, 9.561, 21.738], [2.427, 6.615, 21.707], [6.344, 3.683, 21.676], [2.416, 0.707, 21.678], [1.62, 3.694, 22.615], [5.553, 0.733, 22.613], [1.632, 9.594, 22.625], [5.57, 6.665, 22.643], [0.017, 1.76, 23.024], [3.95, 10.585, 23.026], [0.038, 7.676, 23.121], [3.981, 4.691, 22.986]]}, "structure_relaxed_in_r2scan": {"lattice_angstrom": [[7.861, 0.0, 0.0], [0.0, 11.792, 0.0], [1.794, 4.127, 40.406]], "species": ["Ge", "Ge", "Ge", "Ge", "Ge", "Ge", "Ge", "Ge", "Ge", "Ge", "Ge", "Ti", "Ti", "Ge", "Ti", "Ti", "Ti", "Ti", "Ti", "Ti", "P", "P", "P", "P", "P", "Ti", "Ga", "P", "Ga", "Ga", "Ga", "Ga", "Ga", "Ga", "As", "As", "As", "As", "As", "As", "Ga", "Ga", "Ga", "Ga", "Ga", "Ga", "P", "P", "P", "P", "P", "P", "Ga", "Ga", "Ga", "Ga", "Ga", "Ga", "As", "As", "As", "As", "As", "As", "Ga", "Ga", "Ga", "Ga", "Ga", "Ga", "P", "P", "P", "P", "P", "P", "Ga", "Ga", "Ga", "Ga", "Ga", "Ga", "As", "As", "As", "As", "As", "As", "Ga", "Ga", "Ga", "Ga", "Ga", "Ga", "P", "P", "P", "P", "P", "P", "Ga", "Ga", "Ga", "Ga", "Ga", "Ga", "As", "As", "As", "As", "As", "As", "Ga", "Ga", "Ga", "Ga", "Ga", "Ga", "P", "P", "P", "P", "P", "P", "Ga", "Ga", "Ga", "Ga", "Ga", "Ga", "As", "As", "Ti", "Ti", "As", "As", "As", "As", "Ti", "Ti", "Ti", "Ti", "Ti", "Ti", "Ti", "Ti", "Ge", "Ge", "Ge", "Ge", "Ge", "Ge", "Ge", "Ge", "Ge", "Ge", "Ge", "Ge", "Ge", "Ge", "Ge", "Ge", "Ti", "Ti", "Ti", "Ti", "Ti", "Ti", "Ti", "Ti", "Ge", "Ge", "Ge", "Ge", "Ge", "Ge", "Ge", "Ge", "Ge", "Ge", "Ge", "Ge", "Ge", "Ge", "Ge", "Ge", "Ti", "Ti", "Ti", "Ti", "Ti", "Ti", "Ti", "Ti", "Ge", "Ge", "Ge", "Ge"], "cartesian_positions_angstrom": [[1.371, 9.403, -16.485], [5.367, 0.596, -16.49], [1.408, 3.587, -16.426], [5.342, 6.497, -16.399], [3.75, 10.438, -16.191], [7.751, 1.533, -16.109], [7.678, 7.334, -15.934], [3.805, 4.431, -15.894], [3.066, 1.742, -15.138], [3.015, 7.547, -15.034], [7.011, 4.604, -14.868], [5.304, 8.607, -14.861], [1.48, 11.402, -14.857], [6.951, 10.501, -14.808], [1.51, 5.504, -14.734], [5.525, 2.518, -14.754], [0.612, 8.532, -13.881], [4.431, 11.478, -13.898], [0.77, 2.443, -13.886], [4.739, 5.666, -13.836], [2.857, 9.561, -13.585], [6.771, 0.653, -13.382], [6.051, 7.549, -12.765], [1.978, 0.499, -12.622], [1.921, 4.242, -12.536], [3.642, 2.269, -12.629], [2.26, 6.913, -12.515], [5.72, 3.799, -12.518], [4.2, 7.784, -11.313], [0.07, 0.057, -11.296], [0.085, 7.703, -11.294], [4.11, 11.729, -11.26], [7.743, 3.927, -11.188], [3.914, 4.175, -10.911], [7.84, 9.789, -9.919], [3.947, 9.772, -9.829], [7.808, 1.955, -9.747], [-0.013, 5.867, -9.71], [3.84, 1.944, -9.752], [4.021, 6.064, -9.526], [1.933, 9.817, -8.402], [5.912, 9.827, -8.369], [5.85, 1.963, -8.318], [1.892, 1.939, -8.285], [1.953, 5.901, -8.256], [5.969, 5.887, -8.16], [5.889, -0.01, -6.979], [5.903, 3.894, -6.92], [5.916, 7.901, -6.936], [1.958, 11.755, -6.976], [1.962, 3.918, -6.949], [1.949, 7.888, -6.964], [0.0, 0.0, -5.61], [0.0, 3.931, -5.61], [0.0, 7.862, -5.61], [3.93, 11.792, -5.61], [3.93, 3.931, -5.61], [3.93, 7.862, -5.61], [0.0, 1.965, -4.171], [0.0, 5.896, -4.171], [0.0, 9.827, -4.171], [3.93, 1.965, -4.171], [3.93, 5.896, -4.171], [3.93, 9.827, -4.171], [5.896, 1.965, -2.731], [5.896, 5.896, -2.731], [5.896, 9.827, -2.731], [1.965, 1.965, -2.731], [1.965, 5.896, -2.731], [1.965, 9.827, -2.731], [5.896, 0.0, -1.39], [5.896, 3.931, -1.39], [5.896, 7.862, -1.39], [1.965, 11.792, -1.39], [1.965, 3.931, -1.39], [1.965, 7.862, -1.39], [0.0, 0.0, -0.048], [0.0, 3.931, -0.048], [0.0, 7.862, -0.048], [3.93, 11.792, -0.048], [3.93, 3.931, -0.048], [3.93, 7.862, -0.048], [0.0, 1.965, 1.39], [0.0, 5.896, 1.39], [0.0, 9.827, 1.39], [3.93, 1.965, 1.39], [3.93, 5.896, 1.39], [3.93, 9.827, 1.39], [5.896, 1.965, 2.83], [5.896, 5.896, 2.83], [5.896, 9.827, 2.83], [1.965, 1.965, 2.83], [1.965, 5.896, 2.83], [1.965, 9.827, 2.83], [5.896, 0.0, 4.172], [5.896, 3.931, 4.172], [5.896, 7.862, 4.172], [1.965, 11.792, 4.172], [1.965, 3.931, 4.172], [1.965, 7.862, 4.172], [0.0, 0.0, 5.513], [0.0, 3.931, 5.513], [0.0, 7.862, 5.513], [3.93, 11.792, 5.513], [3.93, 3.931, 5.513], [3.93, 7.862, 5.513], [-0.013, 1.953, 6.961], [-0.003, 5.903, 6.976], [-0.027, 9.827, 6.945], [3.891, 1.954, 6.926], [3.931, 5.916, 6.929], [4.0, 9.823, 6.968], [1.969, 9.832, 8.297], [5.844, 1.947, 8.347], [1.958, 1.96, 8.404], [1.999, 5.948, 8.392], [5.858, 5.94, 8.401], [5.946, 9.783, 8.514], [5.706, 3.915, 9.619], [1.934, 3.959, 9.696], [2.019, 11.72, 9.724], [2.136, 7.96, 9.716], [5.818, 0.037, 9.758], [6.104, 7.804, 9.846], [7.724, 3.986, 10.786], [0.012, -0.001, 10.895], [3.807, 3.822, 11.144], [4.044, 8.297, 11.116], [3.784, 11.231, 11.286], [0.496, 7.874, 11.382], [7.521, 2.197, 12.36], [3.702, 5.94, 12.42], [6.095, 7.391, 12.542], [5.738, 0.446, 12.63], [3.351, 1.705, 12.594], [7.209, 10.081, 12.606], [7.064, 5.067, 12.884], [2.474, 8.52, 13.489], [4.721, 9.628, 13.608], [4.942, 3.612, 13.772], [0.895, 0.574, 13.837], [1.021, 6.54, 13.856], [0.116, 3.574, 14.764], [4.013, 0.647, 14.839], [3.967, 6.612, 14.866], [0.168, 9.405, 14.89], [2.503, 4.472, 14.827], [6.423, 1.503, 14.99], [2.431, 10.508, 15.032], [6.349, 7.489, 15.051], [1.741, 1.762, 15.936], [5.662, 10.582, 15.887], [5.658, 4.71, 15.939], [1.719, 7.56, 16.142], [4.129, 2.668, 16.371], [0.141, 11.487, 16.401], [0.192, 5.545, 16.42], [4.108, 8.569, 16.475], [7.18, 2.628, 17.346], [3.266, 11.484, 17.368], [7.155, 8.54, 17.376], [3.246, 5.541, 17.29], [5.598, 0.676, 17.725], [1.648, 9.554, 17.74], [5.616, 6.56, 17.751], [1.667, 3.607, 17.758], [0.88, 6.611, 18.696], [4.823, 3.684, 18.666], [0.895, 0.726, 18.671], [4.823, 9.573, 18.71], [7.174, 4.634, 19.04], [3.253, 1.699, 19.012], [7.168, 10.553, 19.04], [3.242, 7.578, 19.006], [6.381, 1.726, 19.989], [2.448, 10.57, 19.991], [6.381, 7.62, 20.017], [2.443, 4.686, 20.001], [0.889, 2.661, 20.386], [4.82, 11.516, 20.386], [0.886, 8.567, 20.386], [4.807, 5.634, 20.373], [0.089, 11.572, 21.366], [4.033, 8.617, 21.348], [0.099, 5.689, 21.345], [4.032, 2.702, 21.322], [6.4, 9.567, 21.721], [2.454, 6.643, 21.706], [6.39, 3.696, 21.67], [2.461, 0.725, 21.674], [1.686, 3.726, 22.62], [5.616, 0.762, 22.638], [1.677, 9.646, 22.612], [5.616, 6.71, 22.631], [0.109, 1.773, 23.035], [4.01, 10.613, 23.017], [0.121, 7.685, 23.121], [4.048, 4.73, 22.98]]}}, {"contact_face": "(100)", "contact_strains_percent": [1.9, 0.5], "area_angstrom2": 77.2, "formula": "As25Ga45Ge42P25Ti25", "electron_barrier_eV": 0.78, "hole_barrier_eV": 1.02, "interface_energy_J_per_m2": 1.18, "k_mesh": [4, 4, 1], "largest_force_eV_per_angstrom": 0.111, "relaxation_settled": true, "thickest_mixed_layer_angstrom": 0.1, "contact_atoms": 67, "contact_atoms_over_3.6_angstrom_from_the_semiconductors": 45, "structure_from_the_learned_potential": {"lattice_angstrom": [[-7.861, 3.931, 0.0], [-3.93, -7.861, 0.0], [1.682, 0.143, 41.089]], "species": ["Ge", "Ge", "Ti", "Ge", "Ti", "Ge", "Ti", "Ge", "Ge", "Ti", "Ge", "Ge", "Ge", "Ge", "Ti", "Ti", "Ge", "Ge", "Ti", "P", "Ti", "P", "P", "P", "P", "Ga", "Ga", "Ga", "Ga", "Ga", "As", "As", "As", "As", "As", "Ga", "Ga", "Ga", "Ga", "Ga", "P", "P", "P", "P", "P", "Ga", "Ga", "Ga", "Ga", "Ga", "As", "As", "As", "As", "As", "Ga", "Ga", "Ga", "Ga", "Ga", "P", "P", "P", "P", "P", "Ga", "Ga", "Ga", "Ga", "Ga", "As", "As", "As", "As", "As", "Ga", "Ga", "Ga", "Ga", "Ga", "P", "P", "P", "P", "P", "Ga", "Ga", "Ga", "Ga", "Ga", "As", "As", "As", "As", "As", "Ga", "Ga", "Ga", "Ga", "Ga", "P", "P", "P", "P", "P", "Ga", "Ga", "Ga", "Ga", "Ga", "As", "As", "As", "As", "As", "Ti", "Ge", "Ge", "Ti", "Ti", "Ge", "Ge", "Ge", "Ti", "Ti", "Ge", "Ge", "Ge", "Ge", "Ti", "Ti", "Ge", "Ge", "Ge", "Ge", "Ge", "Ti", "Ti", "Ti", "Ti", "Ge", "Ge", "Ge", "Ge", "Ge", "Ge", "Ge", "Ge", "Ti", "Ti", "Ti", "Ti", "Ge", "Ge", "Ge", "Ge", "Ge", "Ge", "Ge", "Ge", "Ti", "Ti"], "cartesian_positions_angstrom": [[-6.801, -1.451, -17.026], [-4.144, -2.756, -16.986], [-9.462, -0.151, -16.988], [-9.988, -4.692, -16.886], [-7.394, -6.08, -16.91], [-4.951, -7.425, -16.729], [-4.503, -5.044, -15.807], [-7.075, -3.738, -15.763], [-3.922, -0.479, -15.728], [-6.332, 0.843, -15.665], [-1.055, -2.01, -15.53], [-9.946, -2.286, -15.496], [-7.995, -0.805, -14.679], [-3.014, -3.298, -14.44], [-5.558, -2.057, -14.45], [-7.362, 3.668, -14.391], [-8.701, -5.4, -14.388], [-6.168, -5.996, -14.028], [-8.365, -2.94, -13.386], [-5.737, 0.009, -12.959], [-3.679, -5.855, -12.856], [-9.508, -0.495, -12.708], [-1.652, -0.013, -12.692], [-6.005, -3.882, -12.632], [-10.145, -4.015, -12.238], [-3.82, 0.019, -11.524], [-7.602, 0.036, -11.38], [-3.996, -3.845, -11.21], [-7.85, -3.986, -10.987], [-0.165, 0.036, -10.813], [-3.908, -1.865, -9.872], [-3.914, 1.832, -9.787], [-7.829, -1.882, -9.777], [-7.889, 1.852, -9.723], [-3.974, -5.758, -9.621], [-5.867, -1.953, -8.343], [-5.889, 1.941, -8.322], [-2.005, -2.009, -8.316], [-9.785, -1.937, -8.296], [-5.962, -5.891, -8.242], [-9.815, -3.937, -6.992], [-1.974, -3.93, -6.941], [-5.902, -3.904, -6.963], [-5.886, -0.009, -6.966], [-1.969, -0.03, -6.968], [-7.861, -3.931, -5.61], [-7.861, 0.0, -5.61], [-3.93, -3.931, -5.61], [-3.93, 0.0, -5.61], [0.0, 0.0, -5.61], [-7.861, -1.965, -4.171], [-7.861, 1.965, -4.171], [-3.93, -1.965, -4.171], [-3.93, 1.965, -4.171], [-3.93, -5.896, -4.171], [-9.826, -1.965, -2.731], [-1.965, -1.965, -2.731], [-5.896, -1.965, -2.731], [-5.896, 1.965, -2.731], [-5.896, -5.896, -2.731], [-9.826, -3.931, -1.39], [-1.965, -3.931, -1.39], [-5.896, -3.931, -1.39], [-5.896, 0.0, -1.39], [-1.965, 0.0, -1.39], [-7.861, -3.931, -0.048], [-7.861, 0.0, -0.048], [-3.93, -3.931, -0.048], [-3.93, 0.0, -0.048], [0.0, 0.0, -0.048], [-7.861, -1.965, 1.39], [-7.861, 1.965, 1.39], [-3.93, -1.965, 1.39], [-3.93, 1.965, 1.39], [-3.93, -5.896, 1.39], [-9.826, -1.965, 2.83], [-1.965, -1.965, 2.83], [-5.896, -1.965, 2.83], [-5.896, 1.965, 2.83], [-5.896, -5.896, 2.83], [-9.826, -3.931, 4.172], [-1.965, -3.931, 4.172], [-5.896, -3.931, 4.172], [-5.896, 0.0, 4.172], [-1.965, 0.0, 4.172], [-7.861, -3.931, 5.513], [-7.861, 0.0, 5.513], [-3.93, -3.931, 5.513], [-3.93, 0.0, 5.513], [0.0, 0.0, 5.513], [-7.847, -1.974, 6.972], [-7.883, 1.973, 6.956], [-3.94, -1.959, 6.969], [-3.937, 1.961, 6.947], [-3.91, -5.9, 6.946], [-5.882, -5.913, 8.341], [-5.914, 1.97, 8.362], [-9.813, -1.984, 8.394], [-1.983, -1.925, 8.404], [-5.891, -1.97, 8.427], [-1.989, -3.922, 9.696], [-5.882, -4.007, 9.724], [-5.879, 0.04, 9.733], [-9.836, -3.963, 9.768], [-1.947, 0.06, 9.781], [-7.881, 0.057, 10.985], [-3.919, -4.067, 11.054], [-7.821, -4.037, 11.067], [-3.932, 0.187, 11.103], [-3.929, -7.816, 11.168], [-3.983, -1.958, 12.239], [-7.866, -1.964, 12.336], [-8.013, 1.957, 12.67], [-3.729, -5.878, 12.752], [-4.074, 2.029, 12.792], [-9.525, -3.358, 13.656], [-2.333, -2.573, 13.917], [-5.394, -1.385, 14.141], [-7.748, -0.186, 14.145], [-5.84, -5.879, 14.168], [-7.064, 2.185, 15.214], [-2.336, -0.333, 15.158], [-5.242, -3.63, 15.214], [-2.769, -4.901, 15.287], [-4.745, 0.929, 15.331], [-8.155, -2.314, 15.53], [-4.33, -6.744, 16.324], [-7.155, -5.109, 16.414], [-8.995, 0.7, 16.508], [-3.75, -1.993, 16.578], [-9.701, -3.963, 16.639], [-6.359, -0.701, 16.675], [-4.169, -4.33, 17.726], [-6.111, 1.623, 17.848], [-9.394, -1.603, 17.823], [-3.371, 0.341, 17.727], [-0.829, -1.005, 17.81], [-6.739, -2.972, 17.871], [-7.724, -0.014, 19.098], [-5.749, -5.918, 19.074], [-11.036, -3.264, 19.062], [-5.044, -1.318, 19.095], [-8.344, -4.637, 19.082], [-2.489, -2.662, 19.064], [-8.081, -2.305, 20.341], [-2.178, -0.326, 20.337], [-5.394, -3.642, 20.335], [-7.377, 2.267, 20.362], [-4.768, 0.97, 20.37], [-2.817, -4.937, 20.36], [-3.789, -1.97, 21.599], [-9.685, -3.957, 21.614], [-7.099, -5.23, 21.618], [-9.042, 0.621, 21.622], [-4.393, -6.616, 21.628], [-6.418, -0.656, 21.604], [-4.118, -4.282, 22.847], [-6.114, 1.68, 22.954], [-9.382, -1.738, 22.937], [-3.432, 0.33, 22.886], [-0.844, -0.993, 22.889], [-6.733, -2.968, 22.835]]}, "structure_relaxed_in_r2scan": {"lattice_angstrom": [[-7.861, 3.931, 0.0], [-3.93, -7.861, 0.0], [1.673, 0.194, 41.077]], "species": ["Ge", "Ge", "Ti", "Ge", "Ti", "Ge", "Ti", "Ge", "Ge", "Ti", "Ge", "Ge", "Ge", "Ge", "Ti", "Ti", "Ge", "Ge", "Ti", "P", "Ti", "P", "P", "P", "P", "Ga", "Ga", "Ga", "Ga", "Ga", "As", "As", "As", "As", "As", "Ga", "Ga", "Ga", "Ga", "Ga", "P", "P", "P", "P", "P", "Ga", "Ga", "Ga", "Ga", "Ga", "As", "As", "As", "As", "As", "Ga", "Ga", "Ga", "Ga", "Ga", "P", "P", "P", "P", "P", "Ga", "Ga", "Ga", "Ga", "Ga", "As", "As", "As", "As", "As", "Ga", "Ga", "Ga", "Ga", "Ga", "P", "P", "P", "P", "P", "Ga", "Ga", "Ga", "Ga", "Ga", "As", "As", "As", "As", "As", "Ga", "Ga", "Ga", "Ga", "Ga", "P", "P", "P", "P", "P", "Ga", "Ga", "Ga", "Ga", "Ga", "As", "As", "As", "As", "As", "Ti", "Ge", "Ge", "Ti", "Ti", "Ge", "Ge", "Ge", "Ti", "Ti", "Ge", "Ge", "Ge", "Ge", "Ti", "Ti", "Ge", "Ge", "Ge", "Ge", "Ge", "Ti", "Ti", "Ti", "Ti", "Ge", "Ge", "Ge", "Ge", "Ge", "Ge", "Ge", "Ge", "Ti", "Ti", "Ti", "Ti", "Ge", "Ge", "Ge", "Ge", "Ge", "Ge", "Ge", "Ge", "Ti", "Ti"], "cartesian_positions_angstrom": [[-6.805, -1.48, -17.026], [-4.149, -2.811, -17.007], [-9.463, -0.194, -16.995], [-10.016, -4.75, -16.919], [-7.4, -6.116, -16.905], [-4.913, -7.465, -16.753], [-4.477, -5.09, -15.822], [-7.078, -3.763, -15.781], [-3.892, -0.566, -15.742], [-6.303, 0.778, -15.672], [-1.058, -2.045, -15.526], [-9.885, -2.357, -15.568], [-7.992, -0.8, -14.654], [-3.03, -3.361, -14.449], [-5.595, -2.106, -14.411], [-7.345, 3.623, -14.416], [-8.7, -5.455, -14.411], [-6.156, -5.931, -14.0], [-8.356, -2.986, -13.457], [-5.737, -0.028, -12.96], [-3.71, -5.81, -12.868], [-9.507, -0.501, -12.718], [-1.622, -0.012, -12.687], [-5.992, -3.834, -12.57], [-10.165, -3.973, -12.25], [-3.796, 0.03, -11.539], [-7.609, 0.05, -11.387], [-3.976, -3.839, -11.162], [-7.886, -3.951, -11.006], [-0.166, 0.055, -10.807], [-3.902, -1.842, -9.845], [-3.919, 1.86, -9.79], [-7.822, -1.868, -9.757], [-7.886, 1.868, -9.713], [-3.975, -5.76, -9.58], [-5.867, -1.944, -8.331], [-5.885, 1.948, -8.318], [-1.997, -1.998, -8.302], [-9.78, -1.926, -8.283], [-5.969, -5.876, -8.232], [-9.812, -3.931, -6.979], [-1.973, -3.922, -6.926], [-5.904, -3.894, -6.944], [-5.887, 0.002, -6.952], [-1.969, -0.017, -6.954], [-7.861, -3.931, -5.61], [-7.861, 0.0, -5.61], [-3.93, -3.931, -5.61], [-3.93, 0.0, -5.61], [0.0, 0.0, -5.61], [-7.861, -1.965, -4.171], [-7.861, 1.965, -4.171], [-3.93, -1.965, -4.171], [-3.93, 1.965, -4.171], [-3.93, -5.896, -4.171], [-9.826, -1.965, -2.731], [-1.965, -1.965, -2.731], [-5.896, -1.965, -2.731], [-5.896, 1.965, -2.731], [-5.896, -5.896, -2.731], [-9.826, -3.931, -1.39], [-1.965, -3.931, -1.39], [-5.896, -3.931, -1.39], [-5.896, 0.0, -1.39], [-1.965, 0.0, -1.39], [-7.861, -3.931, -0.048], [-7.861, 0.0, -0.048], [-3.93, -3.931, -0.048], [-3.93, 0.0, -0.048], [0.0, 0.0, -0.048], [-7.861, -1.965, 1.39], [-7.861, 1.965, 1.39], [-3.93, -1.965, 1.39], [-3.93, 1.965, 1.39], [-3.93, -5.896, 1.39], [-9.826, -1.965, 2.83], [-1.965, -1.965, 2.83], [-5.896, -1.965, 2.83], [-5.896, 1.965, 2.83], [-5.896, -5.896, 2.83], [-9.826, -3.931, 4.172], [-1.965, -3.931, 4.172], [-5.896, -3.931, 4.172], [-5.896, 0.0, 4.172], [-1.965, 0.0, 4.172], [-7.861, -3.931, 5.513], [-7.861, 0.0, 5.513], [-3.93, -3.931, 5.513], [-3.93, 0.0, 5.513], [0.0, 0.0, 5.513], [-7.846, -1.972, 6.967], [-7.88, 1.974, 6.95], [-3.938, -1.959, 6.963], [-3.939, 1.964, 6.94], [-3.898, -5.898, 6.94], [-5.877, -5.912, 8.332], [-5.914, 1.981, 8.373], [-9.805, -1.979, 8.412], [-1.978, -1.928, 8.408], [-5.889, -1.966, 8.431], [-1.97, -3.912, 9.708], [-5.889, -4.005, 9.702], [-5.875, 0.047, 9.726], [-9.836, -3.955, 9.778], [-1.944, 0.059, 9.753], [-7.857, 0.046, 11.014], [-3.934, -4.058, 11.042], [-7.818, -4.051, 11.074], [-3.914, 0.189, 11.097], [-3.949, -7.784, 11.172], [-3.975, -1.954, 12.229], [-7.822, -1.978, 12.33], [-7.993, 1.974, 12.68], [-3.733, -5.856, 12.728], [-4.084, 2.013, 12.776], [-9.555, -3.286, 13.728], [-2.33, -2.569, 13.906], [-5.403, -1.369, 14.102], [-7.803, -0.212, 14.106], [-5.846, -5.893, 14.152], [-7.022, 2.181, 15.168], [-2.326, -0.337, 15.143], [-5.301, -3.613, 15.192], [-2.805, -4.88, 15.283], [-4.743, 0.897, 15.323], [-8.131, -2.357, 15.537], [-4.343, -6.751, 16.279], [-7.15, -5.14, 16.404], [-9.004, 0.664, 16.502], [-3.74, -2.02, 16.575], [-9.725, -3.974, 16.651], [-6.351, -0.731, 16.665], [-4.16, -4.352, 17.728], [-6.134, 1.614, 17.84], [-9.4, -1.619, 17.824], [-3.398, 0.338, 17.733], [-0.835, -1.007, 17.771], [-6.723, -3.006, 17.858], [-7.731, -0.018, 19.076], [-5.768, -5.914, 19.067], [-11.059, -3.279, 19.062], [-5.05, -1.323, 19.084], [-8.355, -4.647, 19.059], [-2.501, -2.652, 19.048], [-8.081, -2.31, 20.332], [-2.177, -0.329, 20.335], [-5.401, -3.646, 20.329], [-7.385, 2.257, 20.347], [-4.774, 0.964, 20.361], [-2.814, -4.94, 20.339], [-3.798, -1.979, 21.582], [-9.692, -3.966, 21.585], [-7.098, -5.231, 21.601], [-9.041, 0.623, 21.605], [-4.396, -6.611, 21.619], [-6.423, -0.663, 21.586], [-4.125, -4.283, 22.846], [-6.107, 1.668, 22.931], [-9.381, -1.726, 22.898], [-3.417, 0.309, 22.878], [-0.833, -1.0, 22.892], [-6.738, -2.963, 22.838]]}}], "notes_on_the_results": {"notes": ["in cells 1 and 2 the two interfaces together are rich in the semiconductor's anions, as the search could choose among a face's endings and add atoms; a real contact with fewer to draw on could have another barrier", "the search could add or remove atoms at the chemical potentials given, as if from a reservoir, and the interface energy includes what that gained; had the two crystals been their only source, with pure elements left over or the alloy's proportions shifted, the same cells would give 1.53 J/m², or less if those elements reacted in turn", "along (001) this ordered alloy is a stack of pure planes, and the search tried only three of each face's four endings, so which parent compound's layer meets the contact, and a surplus of up to a plane, may come from that limit or from only a slight preference"]}, "run_times": ["structure search with the learned potential PET-MAD, 2 runs (162 to 198 atoms): 774 to 1,084 s each on 16 vCPUs (AMD EPYC).", "r²SCAN relaxation in our DFT code (198 atoms): 171 s on 60 vCPUs (Intel Xeon).", "r²SCAN single point in our DFT code (198 atoms): 568 s on 60 vCPUs (Intel Xeon).", "r²SCAN relaxation in our DFT code (162 atoms): 318 s on 16 vCPUs (AMD EPYC).", "r²SCAN single point in our DFT code (162 atoms): 172 s on 60 vCPUs (Intel Xeon)."]}